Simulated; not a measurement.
{"formula": "Ag2B2SeS3", "space_group": "C2", "property": "point defect", "of": {"defect": "N on S's site", "site": ["S", "2b", 0, 0.296, 0.5]}, "method": {"name": "r²SCAN supercell at one k-point, searched from several starting structures in PBEsol, corrected for its size, and set against HSE06's band edges", "program": "VASP 6.6.1, with our DFT code for the band edges and the permittivity, and pydefect 0.10.1 for the correction", "known_error": "Twenty-four acceptors' levels were 0.26 eV from measured ones on average, and mostly too deep; formation energies were 0.5 eV off for Schottky and Frenkel pairs, nearly all in halides, and a like calculation of neutral oxygen vacancies was 0.8 eV off."}, "notes": ["Charges from +1 to −1 were calculated, in a supercell of 48 atoms whose images lie 9.8 Å apart. There, at one mean-value k-point, away from Γ, VASP relaxed nine defect structures with PBEsol, and then, with r²SCAN, the best at each charge that the defect held. A relaxation stops, often at its first step in the second functional, once it is predicted to gain under 4 meV more in the first or 8 meV in the second, and that gain is counted. One that runs out of steps may have up to 50 meV left. The size correction (after Kumagai and Oba) uses a static permittivity of 9.3 to 10.5 by axis. Of two sites it is on the one that is lowest at a charge of −1, by 0.05 eV in PBEsol. Its other charges were started only there, and on another site its levels may differ.", "The remaining notes are on the crystal's structure and ground state.", "r²SCAN puts Cu's and Ag's filled d levels too high, so such a compound's gap is typically 0.6 to 1.1 eV too narrow, and can close."], "caution": "Some of these results are doubtful; see the notes after them.", "values": {"host_band_gap_eV": 2.75, "stable_charges": [0, -1], "transition_levels": [{"charges": "0/-1", "above_valence_band_eV": 0.07, "below_conduction_band_eV": 2.67, "kind": "probably a shallow acceptor"}], "formation_energy_with_fermi_level_at_valence_band_top_eV": {"0": 3.13, "-1": 3.21}, "formation_energy_with_fermi_level_in_mid_gap_eV": 1.83, "growth_for_these_energies": {"favours_the_defect": "most", "chemical_potentials_from_elements_at_0_K_eV": {"N": -1.89, "S": -0.25}, "in_equilibrium_with": ["the phases into which the crystal would decompose, in its place", "solid B₂S₃ from our own calculations", "solid BN from the Materials Project", "solid BS₂"]}, "unpaired_electrons": {"0": 1, "-1": 0}}, "structure": {"cell": {"a": 10.075, "b": 5.472, "c": 5.699, "beta": 121.21}, "sites": [["Ag", "4c", 0.1391, 0, 0.8991], ["B", "4c", 0.1289, 0.463, 0.3893], ["Se", "2a", 0, 0.6348, 0], ["S", "2b", 0, 0.296, 0.5], ["S", "4c", 0.2593, 0.2235, 0.3529]], "relaxed_in": "r²SCAN", "starting_structure": "a guess, made by putting other elements into a known structure and scaling its cell"}, "ground_state": {"method": "r²SCAN", "program": "our DFT code", "energy_above_hull_meV_per_atom": 83, "magnetic_order": "none"}, "notes_on_the_results": {"notes": ["Aligned by the mean electrostatic potential, HSE06's valence-band top lies 0.46 eV below r²SCAN's, and its conduction-band bottom 0.12 eV above r²SCAN's, whose gap is 2.17 eV with the supercell's settings. Unless it is said below, a deep level stays put while those edges move, so its depth changes by that edge's shift.", "At a charge of 0 the hole has a wide orbital made of the band's own states, so that hole's energy is counted from the valence-band top, and moves with it from r²SCAN to HSE06.", "At a charge of −1, it has 2 B at 1.42 Å and 2 Ag at 2.40 Å, where S had 2 B at 1.94 Å and 2 Ag at 2.54 Å, and lies 0.3 Å off the site. At a charge of 0, with one unpaired electron, it has 2 B at 1.42 Å and 2 Ag at 2.40 Å, where S had 2 B at 1.94 Å and 2 Ag at 2.54 Å, and lies 0.3 Å off the site.", "These energies put the crystal 83 meV per atom above its competing phases of other formulas, so it is taken as level with them, which narrows the chemical potentials' range or fixes them.", "With the Fermi level at the valence-band top, the formation energy is 3.37 eV at a charge of +1. By these runs that charge is never stable, and in a larger cell the defect may not keep it.", "N₂ is taken as no richer than at 1000 K and 1 bar, and all else is at 0 K. No growth is in equilibrium with so unstable a crystal. Its own atoms' chemical potentials are on average 0.08 eV higher than those that are used, and one element's may be many times that, which would shift the formation energies, but not the levels.", "The level (0/−1) is probably shallow, since nearly all of its depth is the correction for the cell's size. Only the nearest neighbours are listed, so longer bonds may be left out. HSE06 often makes so wide a gap too narrow, by a few tenths of an eV or, in the widest, by over 2 eV, so levels may lie further from one edge or both than is given, and one just inside the true gap may be missed. The edges' error also passes into the formation energies of charged states, and of those with a shallow or localised carrier."]}, "run_times": {"this_property": ["Our DFT code, r²SCAN single point (8 atoms, 72 k-points): 8 s on 4 vCPUs (Intel Xeon).", "Our DFT code, HSE06 single point with band energies (8 atoms, 75 k-points, bands at 6 k-points): 50 s on 16 vCPUs (Intel Xeon).", "Our DFT code, r²SCAN single point with band energies (8 atoms, 135 k-points, bands at 4 k-points): 12 s on 4 vCPUs (Intel Xeon).", "Our DFT code, r²SCAN DFPT Γ-point phonons, permittivity and Born charges with their ground state (8 atoms, 120 k-points, further k-points of its own for the field's response): 37 s on 16 vCPUs (AMD EPYC).", "pydefect, finite-size charge corrections, 9 runs: 2 s each on 4 vCPUs (Intel Xeon), summing to 18 s.", "Its runs, timed or not, include those on the perfect crystal, and any on an element, but not those behind its hull of competing phases."]}}